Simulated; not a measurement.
{"formula": "AgAlP2Se6", "space_group": "C2", "property": "relaxed structure and formation energy", "method": {"name": "r²SCAN+rVV10", "program": "dft", "known_error": "On layered crystals in our tests, it missed measured formation enthalpies by 0.08 eV per atom and volumes by 1.9% on average. Its competing phases and elements may have used any of our builds. Put on one zero, their energies agreed within 0.13 meV per atom in nine of ten, but about one magnetic run in fifty ended in another state."}, "notes": ["A learned potential took the relaxation's first steps, and DFT finished it. No distortion of lower symmetry was looked for, except any that an order of spins or orbitals brings, so the crystal may be unstable against one.", "The hull is built from a list of measured and predicted phases of these elements, in the same method. Most of those were relaxed by a learned potential and then loosely by DFT, which in a few left the potential's cell as it was.", "In our tests the cohesive energies of 22 transition metals missed by 0.4 eV per atom on average, and a compound carries its elements' errors in proportion.", "A label such as Se1 counts that element's sites, in the structure's order.", "Through its 6 Se, Ag shares edges with 3 Al, and corners with 6 P. Through its 6 Se, Al shares edges with 3 Ag, and corners with 6 P. Through its 3 Se, P shares corners with 3 Ag and 3 Al.", "The formation energy is relative to fcc Ag, fcc Al, black P (measured enthalpies usually start from red P or else from white P, which lies higher) and trigonal Se.", "Our list of phases has no other structure of this formula, so none was compared.", "The relaxed crystal is itself among the listed phases, one from the Materials Project.", "r²SCAN+rVV10 puts Cu's and Ag's filled d levels too high, so such a compound's gap is typically 0.6 to 1.1 eV too narrow, and can close."], "structure": {"cell": {"a": 6.341, "b": 10.994, "c": 7.059, "beta": 106.72}, "sites": [["Ag", "2a", 0, 0, 0], ["Al", "2a", 0, 0.6662, 0], ["P", "4c", 0.0528, 0.3334, 0.1644], ["Se", "4c", 0.2189, 0.5093, 0.2535], ["Se", "4c", 0.225, 0.6756, 0.7502], ["Se", "4c", 0.2465, 0.8146, 0.2508]], "relaxed_in": "r²SCAN+rVV10", "before_relaxation": {"source": "a calculated one from the Materials Project", "space_group": "C2", "cell": {"a": 6.427, "b": 11.141, "c": 7.386, "beta": 106.21}, "sites": [["Ag", "2a", 0, 0, 0], ["Al", "2a", 0, 0.6659, 0], ["P", "4c", 0.0506, 0.3329, 0.1585], ["Se", "4c", 0.2136, 0.5104, 0.2443], ["Se", "4c", 0.2229, 0.6767, 0.7563], ["Se", "4c", 0.2443, 0.812, 0.2429]]}}, "values": {"formation_energy_eV_per_atom": -0.382, "energy_above_hull_meV_per_atom": 0, "cohesive_energy_eV_per_atom": 3.4, "band_gap_eV": 1.46, "gap_is_direct": false, "least_direct_gap_eV": 1.74, "density_g_per_cm3": 4.73, "volume_Å3_per_atom": 23.56, "magnetic_order": "none", "dimensions_of_bonding": 2, "is_polar": true, "nearest_neighbours_Å": {"P–Se": 2.21, "Al–Se": 2.57, "Ag–Se": 2.85}, "neighbours": {"Ag": "6 Se (4 at 2.85 and 2 at 2.87 Å) [AgSe₆ octahedron, angles 88 to 95°]", "Al": "6 Se (2 at 2.57 and 4 at 2.58 Å) [AlSe₆ octahedron, angles 81 to 102°]", "P": "3 Se at 2.21 Å and 1 P at 2.22 Å", "Se1": "1 P at 2.21 Å, 1 Al at 2.58 Å and 1 Ag at 2.87 Å", "Se2": "1 P at 2.21 Å, 1 Al at 2.57 Å and 1 Ag at 2.85 Å", "Se3": "1 P at 2.21 Å, 1 Al at 2.58 Å and 1 Ag at 2.85 Å"}, "shortest_distances_of_other_pairs_Å": {"Ag–Al": 3.66}, "lowest_mixture_of_other_formulas": [{"formula": "AlPSe4", "space_group": "P-42c", "share_of_atoms": 0.6, "formation_energy_eV_per_atom": -0.471, "structure_is_by_analogy": true}, {"formula": "Ag2PSe3", "space_group": "P2_12_12_1", "share_of_atoms": 0.3, "formation_energy_eV_per_atom": -0.162, "structure_is_from": "the Materials Project"}, {"formula": "PSe", "space_group": "P2_1/c", "share_of_atoms": 0.1, "formation_energy_eV_per_atom": -0.082, "structure_is_from": "the Materials Project"}], "energy_above_that_mixture_meV_per_atom": -42}, "measured": ["Measured on AgAlP2Se6 (monoclinic): band gap 2.42 eV."], "notes_on_the_results": {"notes": ["The strongest bonds, judged by their lengths, form layers, and the shortest contact between those is Se–Se at 3.85 Å.", "No moments survive from a start with parallel spins.", "The band gap is indirect, from the zone-boundary point k = (0, 1, 0) to Γ. The least direct gap lies at Γ. Here k is in the reciprocal axes of the conventional cell."]}, "run_times": {"relaxation_and_ground_state": ["r²SCAN+rVV10 single point (10 atoms, 36 k-points, spin-polarised): 33 s on 4 vCPUs (AMD EPYC).", "r²SCAN+rVV10 relaxation, 2 runs (10 atoms): 15 s (180 k-points, 4 steps) and 20 s (36 k-points, 8 steps) on 16 vCPUs (AMD EPYC).", "r²SCAN+rVV10 single point with band energies (10 atoms, 45 k-points, bands at 108 k-points): 10 s on 16 vCPUs (AMD EPYC).", "r²SCAN+rVV10 single point with band energies, 2 runs (10 atoms, 45 k-points): 12 s (bands at 10 k-points) and 14 s (bands at 20 k-points) on 4 vCPUs (AMD EPYC).", "Together these used 16 vCPU-minutes."]}}